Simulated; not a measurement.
{"material": "amorphous SiO₂/largely crystalline HfO₂ with an oxide layer of 75% Sr and 25% Nd", "family": "dipole layers between amorphous silica and largely crystalline hafnia", "design": {"dopant": "Nd", "codopant": "Sr", "share": 75}, "added_cations_1e14_per_cm2": {"Nd": 1.81, "Sr": 5.44}, "method": "Learned potentials made this structure. NEP89 quenched the two films, and PET-MAD relaxed them, and then, with every mass set to 25 u, melted the middle of the stack at 5000 K, held it at 3200 K for 4.5 ps, cooled it to 1400 K in 9 ps and then to 100 K, and relaxed it. r²SCAN in our DFT code at 500 eV (PAW, Γ point, dipole correction) then relaxed it for up to 12 steps, towards 0.12 eV/Å. Atoms tagged 0 stayed where the potentials put them, and those tagged 2 moved as one body. The undoped stacks' and crystalline oxides' values were calculated beforehand in our DFT code, with the same PAW files. A threshold shift is the vacuum step of a blank, which is the same stack with a layer of HfO₂, less this stack's. The learned potential is poor for open 4f shells, so it melted La in place of Nd, and only the DFT relaxation tells the two apart. There Nd is trivalent, with its 4f electrons held in the core, so their levels are left out of the gap.", "check_against_measurements": "This method missed its check: for six elements, differences between mean shifts were 0.32 V off, where 0.25 was allowed and predicting no change gives 0.44. That supports a large change's direction, and not its size. The other quantities are unchecked. No measured shift was compared for Nd. Measured with Sr alone, in other stacks: the most negative of five caps of unknown dose (Kirsch et al., Applied Physics Letters, 2008), whose shifts were 0.25 to 0.6 V in size (Sivasubramani et al., VLSI Symposium 2007).", "limits": "There is no silicon channel, gate metal or fixed charge, and the layer was put at the interface by hand. The potentials have no explicit long-range electrostatics. PET-MAD's energies favour large dipoles more than r²SCAN's do, so it probably exaggerates differences between layers. The slab's free faces can set its gap. The melt's height is fixed by an assumed volume for each oxide, which the added thickness mostly repeats.", "note": "This is one small glass. Its step scatters from glass to glass by 0.6 to 1.2 V, depending on the layer, so only the mean of many is a prediction. A state's shares are as our DFT code divides it among the atoms, and another division would give other shares.", "caution": "Some of these results are doubtful; see the notes after them.", "zero_of_the_shifts": "The blank only adds HfO₂ to HfO₂, which should shift nothing, yet its vacuum step lies 0.26 ± 0.05 V from that of the stack with no layer, for an unknown cause. So the zero of these shifts is unsure by about that much, and those from the blank were mostly more negative than the measured ones.", "threshold_shift_of_all_cells_V": {"mean": -0.955, "standard_error": 0.083, "cells": 128, "mean_from_the_stack_with_no_layer": -0.69}, "r2SCAN": {"vacuum_step_hafnia_less_silica_eV": 0.206, "slab_gap_eV": 3.992, "highest_filled_state_shares": {"Si": 0.0, "O": 0.95, "Hf": 0.04, "Sr": 0.0, "Nd": 0.0}, "lowest_empty_state_shares": {"Si": 0.17, "O": 0.71, "Hf": 0.01, "Sr": 0.1, "Nd": 0.02}, "threshold_shift_V": -2.299, "largest_force_left_eV_per_angstrom": 0.987, "dopants": {"Nd": {"effective_coordination_number": 4.79, "oxygen_bond_angstrom": 2.358, "share_of_its_oxygens_on_Si": 0.36, "share_of_its_oxygens_on_Hf": 0.73}, "Sr": {"effective_coordination_number": 4.86, "oxygen_bond_angstrom": 2.476, "share_of_its_oxygens_on_Si": 0.73, "share_of_its_oxygens_on_Hf": 0.36}}, "Si_O_Si_bridges": 41, "oxygens_on_one_Si": 14, "O_O_bonds": 0}, "structure_from_the_learned_potentials": {"cell_angstrom": [10.5, 10.5, 29.0], "elements": "Si O Si Si Si O O O O Si O O Si O O O O O Si O O Si O O Si Si O Si O Si O O O O Si O O Si O Si O O O Si Si O Si Si Si O Si O O O Si O O O O O O O O Si O O O O O Si O O O Hf Hf Hf Hf Hf Hf O Hf O Hf O O O O O Hf Hf O O O O Hf O O O Hf O O O O O Hf O O O O Hf Hf Hf Hf O O O O O O O O Hf O Hf O O O Hf O O O O Hf O O O O Hf O Hf O O Hf O O Sr O Sr Sr Nd Nd O O Sr O O O O Sr O Sr", "tags": "11110110001110111110001100100110001001000111100100111100011001000011011112122121111121212221122221111212121121221211221111211221112211222222122211111111111111111", "positions_angstrom": [[9.248, 8.355, 11.927], [9.543, 9.941, 11.72], [6.393, 7.624, 11.686], [2.191, 7.062, 9.41], [8.864, 7.868, 6.311], [10.151, 1.879, 12.174], [2.51, 7.87, 10.815], [5.533, 2.681, 6.649], [7.373, 4.471, 6.009], [2.384, 2.802, 8.864], [0.026, 8.685, 18.062], [9.487, 4.234, 10.223], [5.337, 4.821, 11.682], [10.433, 10.126, 8.54], [3.975, 9.885, 10.233], [8.887, 1.191, 9.815], [9.227, 7.762, 10.368], [3.277, 1.72, 9.671], [7.984, 7.419, 9.368], [9.747, 3.645, 5.36], [7.304, 3.575, 8.453], [9.928, 2.061, 5.74], [6.372, 6.042, 12.098], [10.28, 7.66, 12.923], [4.35, 5.27, 8.769], [6.373, 3.944, 7.159], [1.289, 5.792, 9.927], [0.784, 9.171, 7.528], [3.167, 4.187, 8.65], [3.688, 6.544, 16.416], [3.54, 6.18, 18.063], [6.188, 0.344, 5.63], [8.029, 0.079, 7.475], [1.421, 7.861, 8.213], [0.55, 4.459, 10.641], [2.064, 2.247, 7.401], [4.922, 0.519, 7.983], [6.099, 1.75, 12.014], [10.311, 8.581, 6.39], [8.949, 4.845, 6.142], [3.718, 6.763, 8.848], [2.245, 7.292, 16.199], [7.668, 8.237, 12.498], [8.508, 4.543, 8.988], [4.57, 0.718, 9.545], [1.906, 10.106, 6.844], [2.13, 1.106, 6.268], [9.058, 0.979, 11.452], [5.07, 1.144, 6.482], [5.334, 5.141, 7.5], [3.589, 8.955, 11.505], [4.916, 8.186, 12.054], [5.719, 1.35, 10.457], [7.701, 5.85, 9.409], [7.746, 10.481, 5.87], [3.649, 1.097, 5.684], [9.071, 6.394, 5.636], [5.18, 4.886, 10.082], [7.631, 1.246, 12.181], [9.815, 1.931, 7.369], [0.899, 1.515, 5.269], [2.816, 9.609, 12.726], [9.45, 4.824, 7.698], [9.256, 0.728, 8.308], [8.181, 7.773, 7.796], [7.981, 8.925, 5.43], [9.208, 1.381, 16.133], [5.161, 1.185, 13.158], [8.751, 1.072, 5.152], [0.207, 0.856, 16.515], [6.646, 8.005, 10.106], [1.218, 3.104, 9.932], [1.766, 1.113, 20.19], [7.025, 9.178, 23.418], [5.328, 7.792, 18.591], [8.775, 6.594, 22.319], [5.273, 1.343, 22.317], [3.494, 4.881, 19.704], [5.273, 6.592, 22.32], [0.018, 6.229, 18.24], [6.875, 4.939, 19.707], [8.617, 4.091, 15.959], [8.533, 2.934, 17.587], [4.019, 5.346, 15.424], [1.772, 10.473, 23.788], [7.143, 1.334, 18.1], [0.028, 5.186, 21.84], [3.498, 8.721, 18.291], [0.024, 9.181, 23.419], [1.773, 6.593, 22.324], [0.02, 10.435, 21.835], [1.725, 3.841, 19.952], [1.868, 6.364, 20.142], [3.522, 10.43, 21.833], [0.024, 3.929, 23.421], [7.025, 2.456, 22.029], [1.771, 2.779, 23.844], [5.189, 6.377, 20.152], [8.806, 7.547, 18.434], [5.319, 9.169, 20.035], [8.768, 6.29, 20.165], [8.775, 8.03, 23.846], [8.468, 7.359, 16.374], [5.273, 10.471, 23.79], [7.088, 10.414, 19.682], [0.025, 7.711, 22.029], [0.231, 0.752, 18.136], [5.23, 3.793, 19.882], [8.772, 10.472, 23.794], [3.488, 10.202, 19.734], [8.775, 1.343, 22.319], [3.524, 9.179, 23.417], [10.425, 10.128, 19.774], [1.774, 8.033, 23.848], [5.066, 1.632, 16.206], [0.735, 10.158, 15.595], [7.026, 10.429, 21.833], [3.523, 7.705, 22.032], [5.269, 1.138, 20.002], [8.713, 9.012, 19.859], [3.378, 0.946, 18.14], [5.138, 2.293, 18.191], [0.023, 2.463, 22.026], [1.765, 2.343, 18.509], [1.387, 1.99, 16.369], [7.025, 7.706, 22.03], [8.771, 5.221, 23.791], [1.735, 7.599, 18.535], [8.82, 0.994, 20.228], [1.7, 9.064, 19.974], [5.274, 2.779, 23.843], [3.52, 5.178, 21.837], [10.4, 4.837, 19.673], [3.436, 3.492, 18.11], [7.021, 5.18, 21.835], [3.523, 2.456, 22.03], [5.272, 5.22, 23.793], [3.522, 3.927, 23.421], [8.775, 2.78, 23.846], [1.771, 1.345, 22.315], [10.497, 3.401, 18.141], [5.274, 8.03, 23.844], [7.024, 3.927, 23.419], [1.774, 5.222, 23.8], [8.545, 3.832, 19.511], [4.388, 3.305, 14.307], [2.383, 2.022, 13.946], [6.998, 0.045, 16.062], [2.115, 6.421, 12.853], [3.049, 0.451, 15.263], [6.987, 5.718, 16.02], [5.065, 7.466, 16.468], [6.928, 9.064, 18.05], [0.026, 7.925, 15.408], [6.605, 3.871, 17.704], [0.775, 4.54, 12.213], [6.963, 6.4, 18.279], [3.949, 4.938, 12.437], [1.903, 1.221, 11.806], [6.077, 3.418, 12.134], [0.028, 3.085, 14.246]]}, "structure_after_r2SCAN": {"cell_angstrom": [10.5, 10.5, 29.0], "elements": "Si O Si Si Si O O O O Si O O Si O O O O O Si O O Si O O Si Si O Si O Si O O O O Si O O Si O Si O O O Si Si O Si Si Si O Si O O O Si O O O O O O O O Si O O O O O Si O O O Hf Hf Hf Hf Hf Hf O Hf O Hf O O O O O Hf Hf O O O O Hf O O O Hf O O O O O Hf O O O O Hf Hf Hf Hf O O O O O O O O Hf O Hf O O O Hf O O O O Hf O O O O Hf O Hf O O Hf O O Sr O Sr Sr Nd Nd O O Sr O O O O Sr O Sr", "tags": "11110110001110111110001100100110001001000111100100111100011001000011011112122121111121212221122221111212121121221211221111211221112211222222122211111111111111111", "positions_angstrom": [[9.255, 8.505, 11.71], [9.561, 10.086, 11.474], [6.404, 7.746, 11.643], [2.206, 7.063, 9.39], [8.864, 7.868, 6.311], [9.851, 2.061, 12.05], [2.55, 7.871, 10.774], [5.533, 2.681, 6.649], [7.373, 4.471, 6.009], [2.384, 2.802, 8.864], [-1.763, 8.512, 17.417], [9.453, 4.355, 10.221], [5.463, 4.907, 11.796], [10.433, 10.126, 8.54], [4.016, 9.908, 10.278], [8.772, 1.272, 9.722], [9.177, 7.85, 10.207], [3.174, 1.658, 9.682], [7.89, 7.438, 9.324], [9.747, 3.645, 5.36], [7.304, 3.575, 8.453], [9.928, 2.061, 5.74], [6.476, 6.182, 12.03], [10.263, 7.772, 12.65], [4.35, 5.27, 8.769], [6.373, 3.944, 7.159], [1.266, 5.805, 9.798], [0.784, 9.171, 7.528], [3.167, 4.187, 8.65], [1.848, 6.164, 15.877], [1.741, 5.957, 17.498], [6.188, 0.344, 5.63], [8.029, 0.079, 7.475], [1.421, 7.861, 8.213], [0.55, 4.493, 10.529], [2.064, 2.247, 7.401], [4.922, 0.519, 7.983], [6.034, 1.874, 11.906], [10.311, 8.581, 6.39], [8.949, 4.845, 6.142], [3.718, 6.763, 8.848], [0.485, 7.004, 15.588], [7.708, 8.411, 12.363], [8.477, 4.585, 8.979], [4.532, 0.744, 9.542], [1.906, 10.106, 6.844], [2.13, 1.106, 6.268], [8.878, 1.082, 11.355], [5.07, 1.144, 6.482], [5.334, 5.141, 7.5], [3.576, 8.971, 11.53], [4.96, 8.31, 12.124], [5.663, 1.534, 10.326], [7.604, 5.868, 9.362], [7.746, 10.481, 5.87], [3.649, 1.097, 5.684], [9.071, 6.394, 5.636], [5.019, 4.983, 10.221], [7.441, 1.105, 12.062], [9.815, 1.931, 7.369], [0.899, 1.515, 5.269], [2.662, 9.516, 12.714], [9.45, 4.824, 7.698], [9.256, 0.728, 8.308], [8.181, 7.773, 7.796], [7.981, 8.925, 5.43], [7.467, 1.189, 15.579], [4.994, 1.346, 12.967], [8.751, 1.072, 5.152], [-1.518, 0.68, 15.832], [6.57, 8.069, 10.041], [1.125, 3.106, 9.813], [-0.012, 0.926, 19.533], [5.223, 9.012, 22.743], [3.547, 7.596, 17.898], [6.973, 6.428, 21.644], [3.471, 1.176, 21.641], [1.716, 4.651, 19.099], [3.471, 6.426, 21.645], [-1.756, 6.056, 17.524], [5.093, 4.788, 19.033], [6.802, 3.974, 15.403], [6.764, 2.766, 16.923], [1.991, 4.936, 14.848], [-0.03, 10.307, 23.112], [5.402, 1.143, 17.487], [-1.774, 5.019, 21.165], [1.708, 8.552, 17.545], [-1.778, 9.015, 22.744], [-0.029, 6.426, 21.648], [-1.781, 10.269, 21.16], [-0.072, 3.663, 19.321], [0.026, 6.176, 19.473], [1.72, 10.264, 21.157], [-1.778, 3.762, 22.746], [5.223, 2.289, 21.354], [-0.03, 2.613, 23.169], [3.403, 6.211, 19.472], [6.981, 7.406, 17.743], [3.51, 8.976, 19.33], [6.973, 6.136, 19.469], [6.973, 7.864, 23.171], [6.682, 7.294, 15.663], [3.471, 10.305, 23.114], [5.322, 10.224, 19.005], [-1.777, 7.545, 21.353], [-1.433, 0.558, 17.464], [3.472, 3.608, 19.291], [6.97, 10.305, 23.118], [1.694, 9.982, 19.08], [6.973, 1.177, 21.643], [1.722, 9.012, 22.742], [8.639, 9.961, 19.104], [-0.028, 7.866, 23.172], [3.45, 1.225, 15.737], [-0.947, 9.96, 14.973], [5.224, 10.262, 21.158], [1.721, 7.538, 21.356], [3.475, 0.947, 19.377], [6.916, 8.846, 19.179], [1.592, 0.746, 17.491], [3.438, 2.107, 17.655], [-1.778, 2.297, 21.351], [-0.031, 2.183, 17.9], [-0.288, 1.793, 15.717], [5.223, 7.539, 21.354], [6.969, 5.055, 23.115], [-0.076, 7.41, 17.898], [7.055, 0.82, 19.544], [-0.072, 8.872, 19.31], [3.472, 2.613, 23.168], [1.718, 5.012, 21.162], [8.616, 4.694, 18.989], [1.687, 3.268, 17.509], [5.22, 5.013, 21.16], [1.721, 2.29, 21.354], [3.47, 5.054, 23.118], [1.721, 3.761, 22.745], [6.974, 2.613, 23.171], [-0.031, 1.178, 21.64], [8.742, 3.232, 17.474], [3.472, 7.864, 23.168], [5.222, 3.761, 22.743], [-0.028, 5.056, 23.124], [6.759, 3.689, 18.815], [3.435, 2.938, 14.044], [1.574, 1.711, 13.626], [5.428, -0.148, 15.284], [1.846, 6.611, 12.936], [1.473, 0.133, 15.189], [5.28, 5.595, 15.323], [3.23, 7.066, 15.742], [5.137, 8.862, 17.36], [-1.645, 7.69, 14.828], [4.746, 3.664, 17.032], [0.887, 4.574, 12.068], [5.175, 6.231, 17.598], [4.278, 5.052, 12.869], [1.392, 0.877, 11.536], [6.264, 3.496, 11.954], [-0.113, 3.383, 13.937]]}, "notes_on_the_results": {"known_limit": "Where our DFT code holds a lanthanide's 4f shell in the core, it uses pslibrary's PAW files with an added f projector. That projector was set by agreement with VASP, so a repeat in VASP isn't wholly independent. "}, "run_times": ["melt and quench of 2 cells with the learned potential PET-MAD, 64 runs (161 atoms): 1,930 to 5,712 s each on 4 vCPUs (AMD EPYC, Intel Xeon).", "r²SCAN relaxation in our DFT code, 128 runs (161 atoms): 146 to 1,354 s each on 16 vCPUs (AMD EPYC, Intel Xeon).", "HSE06 single point in our DFT code, 4 runs (161 atoms): 535 to 1,103 s each on 16 vCPUs (AMD EPYC, Intel Xeon)."]}